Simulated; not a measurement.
{"property": "capture of carriers at a defect's level", "host": "Hf₀.₅Zr₀.₅O₂ in hafnia's polar orthorhombic form, with Hf and Zr in alternate (001) planes", "formula": "HfZrO4", "space_group": "Pc", "defect": "Co on a site of Hf", "symbol": "Co_Hf", "level": "(+1/0)", "method": "Every value is calculated by DFT, and not measured, in our plane-wave PAW DFT code. Each is under its method's name: the screened hybrid HSE06; DD-r²SCAN, which is r²SCAN with a share of 1/ε∞ = 0.205 of unscreened exact exchange; the middle-range hybrid HISS; or plain r²SCAN, whose gap is too narrow. The cell has 144 sites, on r²SCAN's lattice, with one mean-value k-point and smooth cutoffs centred on 510 eV (HSE06 and HISS) and 540 eV (DD-r²SCAN and r²SCAN). Each charge's start came from a search of many sites, shapes and spins in r²SCAN and HSE06. HSE06 relaxed those starts. To find two states that a downhill path joins, one charge's structure is then given the other charge and relaxed. Each method relaxed both states at those spins, and followed each along the line through the minima, with closed shells kept unpolarised. Lower electronic states were searched for at both minima's structures, and not at the other points. The points take a looser SCF tolerance than the default, which moved a test's energy by under 0.2 meV. Where the carrier leaves its orbital on the defect, the difference of the two curves is extended as a straight line. Levels have Kumagai and Oba's correction (Phys. Rev. B 89, 195205), and count from that method's own band edges. The ions beyond the cell are added, as a second vibration that a point charge displaces, to the relaxation energies, Huang–Rhys factors, light, barriers and cross-sections. Cross-sections follow Alkauskas, Yan and Van de Walle (Phys. Rev. B 90, 075202), on each method's anharmonic curves. All take HSE06's electron–phonon coupling with the bands within 26 meV of the edge, uncorrected for the cell's charge, and a point charge's Sommerfeld factor at HSE06's harmonic mean mass. That analysis is by our own code. There is no spin–orbit coupling, dispersion term, vibrational entropy or narrowing of the gap by vibrations.", "lab_check": {"result": "This kind missed most of the marks that were set before it was compared with measurements. Only its levels passed. The figures are HSE06's, mostly for Si, Ge and GaN, and no gate oxide or silicon nitride was checked.", "levels": "Passed in HSE06 and DD-r²SCAN, and missed in the other two. 55 of 57 were found, and missed by 0.13 eV on average (10% of the gap), and by up to 0.67. DD-r²SCAN's missed by 0.13, HISS's by 0.18 and r²SCAN's by 0.28. Differences within a host missed by 0.14 eV, which is 90% of their mean size, though those over 0.2 eV had the right sign in 93% of pairs. The only three in oxides (Ga₂O₃ and ZnO) were all about 0.4 eV too shallow (34 to 71% of their depth). HSE06's gaps of GaN and AlN are 8% too narrow, and the other hybrids' 5 to 16% too wide. Oxides' gaps may be further off.", "relaxation_energies": "Missed. 20 were too large by 0.17 eV on average (53% of the measured mean), as an offset and not a factor, and the other hybrids' were larger still. In GaN about 0.07 eV of that comes from how the measured ones are defined. Changes within a host were good to 28%, and those over 0.1 eV had the right sign in 96% of pairs. Ten phonon energies were 37% too low, largely as they leave out the ions beyond the cell.", "light": "Missed. All 16 energies were too low, by 0.45 eV on average (17%; DD-r²SCAN's missed by 12% and HISS's by 11%) and by up to 1.3 in ZnO, though changes over 0.2 eV within a host all had the right sign. Ten widths in GaN were within 11% on average, but their order was unreliable.", "cross_sections": "Missed badly. 30 of 44 got a value. The 16 that release under three times their relaxation energy were off by a median factor of 10, and by up to 10⁵. The other 14 were off by a median factor of about 6,000, and by up to 10¹⁰ or more, nearly all too low, as were all 7 at attractive centres.", "barriers": "Missed. The cross-sections' own had a value for only 11, which missed by 0.02 eV on average, or as much as their size. Of the 16 classical barriers on the curves, 8 were under 0.1 eV, and the rest were 0.12 to 2.3 eV. So a high barrier or a small cross-section here doesn't show that the real capture is slow."}, "known_error": "A random sample, of 69 levels of 25 defects, was repeated in HSE06 in a cell about twice as large, at one k-point. In gaps over 2 eV the levels moved by 0.3% of the gap on average, the relaxation energies by 1.5% of their mean and the barriers by 5% of theirs. In narrower gaps those were 1.3%, 7% and 27%, the last mostly in a few cases. Cross-sections typically moved under twofold, but at worst by over 10⁵ (in Ge). By the later, fuller set of those repeats, about one in nine distances between the minima, and one in seven Huang–Rhys factors, moved by 10% or more. Searching 26 crossings in all coordinates changed their barriers by about 20% of their mean, and lowered 5 by over 0.1 eV. In a small cell, VASP's HSE06 repeated 172 sums of the two relaxation energies to 0.3% of their mean in the wider gaps, and to 0.5% in the narrower. In one more it ended in another electronic state, and was 55% higher. A barrier that rests on an extended curve is rough. Searching 47 defects again, with three times the random moves, found a state that was over 0.1 eV lower at 5 of their 154 stable charges (3%), all in oxides.", "definitions": "Q is the mass-weighted distance along the straight line from the higher charge's minimum (x = 0) to the lower's (x = 1). A charge's relaxation energy is its energy at the other's structure above its own minimum. Its phonon energy is from the cell's curvature along Q about that minimum, and its Huang–Rhys factor counts the phonons in its relaxation. A barrier on the curves is the least classical energy at which the two states meet, with the carrier at its band's edge. Tunnelling or a crossing off the line can make a real activation energy far lower, and a repulsive centre's field adds to it. Marcus's is (released − λ)²/4λ, for the mean relaxation energy λ, where the two are within twofold. A capture is inverted if it releases more than the final charge's relaxation energy. Light's energies are vertical ones, between the level and that band's edge. They're given where they lie in the gap and both charges keep the carrier on the defect, and don't show that it glows. A width is at half height, for a Gaussian. It takes one vibration along the line for all those in the cell, and so is narrower than they would give wherever soft and stiff ones both take part. A cross-section is for direct capture by many phonons alone, into one final structure, and is the coefficient over √(3kT/m), with the density-of-states mass. It leaves out capture through excited or hydrogen-like states, other vibrations, Auger capture and light, so a real one can be far larger. The carrier is taken to be in its band, though many oxides trap holes by themselves. A host's atom between the sites, with an empty site beside it, has sometimes just swung aside by about 1 Å, with its bonds whole. A small v is a vacancy.", "notes_with_values_in_HSE06_unless_they_name_another_method": ["In this host HSE06 traps a hole with no defect, about 0.35 eV from its band's edge. So a defect binds one only by as much as its level is deeper than that.", "Some of these results are doubtful; see the notes after them."], "band_gap_eV": {"HSE06": 5.62, "DD-r²SCAN": 6.33, "HISS": 6.49, "r²SCAN": 4.47}, "level_above_valence_band_eV": {"HSE06": 0.95, "DD-r²SCAN": 1.3, "HISS": 1.29, "r²SCAN": 0.55}, "distance_between_the_minima_u½Å": {"HSE06": 3.46, "DD-r²SCAN": 3.54, "HISS": 2.85, "r²SCAN": 3.01}, "longest_move_of_an_atom_Å": {"HSE06": 0.32, "DD-r²SCAN": 0.31, "HISS": 0.32, "r²SCAN": 0.32}, "part_of_each_relaxation_energy_from_ions_beyond_the_cell_eV": 0.29, "states": [{"charge": 1, "net_spin_μB": 2, "structure_in_HSE06": "One Co lies 0.40 Å from a 7-fold site of Hf, with 6 O at 1.84 to 1.95 Å.", "relaxation_is_a_rough_one_from_an_extended_curve_in": "r²SCAN", "relaxation_energy_eV": {"HSE06": 1.2, "DD-r²SCAN": 1.29, "HISS": 1.18, "r²SCAN": 0.93}, "phonon_energy_meV": {"HSE06": 34, "DD-r²SCAN": 34, "HISS": 39, "r²SCAN": 32}, "Huang_Rhys_factor": {"HSE06": 30.0, "DD-r²SCAN": 33.0, "HISS": 27.0, "r²SCAN": 24.0}}, {"charge": 0, "net_spin_μB": 3, "structure_in_HSE06": "One Co lies 0.33 Å from a 7-fold site of Hf, with 5 O at 1.70 to 2.03 Å.", "relaxation_energy_eV": {"HSE06": 1.28, "HISS": 1.37, "r²SCAN": 1.09}, "phonon_energy_meV": {"HSE06": 31, "DD-r²SCAN": 31, "HISS": 32, "r²SCAN": 26}, "Huang_Rhys_factor": {"HSE06": 35.0, "DD-r²SCAN": 29.0, "HISS": 38.0, "r²SCAN": 35.0}}], "electron_capture": {"reaction": "Co_Hf(+1) + e⁻ → Co_Hf(0)", "centre": "attractive", "energy_released_eV": {"HSE06": 4.67, "DD-r²SCAN": 5.03, "HISS": 5.21, "r²SCAN": 3.92}, "barrier_rests_on_an_extended_curve_in": "HSE06, DD-r²SCAN, HISS and r²SCAN", "barrier_on_the_curves_eV": {"HSE06": "over 2.5", "DD-r²SCAN": "over 2.5", "HISS": "over 2.5", "r²SCAN": "over 2.5"}, "emitted_light_eV": {"HSE06": 3.38, "DD-r²SCAN": 3.97, "HISS": 3.83, "r²SCAN": 2.83}, "its_width_at_0_K_eV": {"HSE06": 0.47, "HISS": 0.55, "r²SCAN": 0.5}, "absorbed_light_that_frees_the_carrier_eV": {"DD-r²SCAN": 6.32, "HISS": 6.39}, "doubts_on_the_cross_section": "In HSE06 the capture releases over three times its relaxation energy, where one vibration gives far too little, and other routes usually take over. An attractive centre often captures much faster through its hydrogen-like states.", "direct_multiphonon_cross_section_at_300_K_cm²": {"HSE06": "under 1e-24", "DD-r²SCAN": "under 1e-24", "HISS": "under 1e-24", "r²SCAN": "under 1e-24"}, "in_HSE06": {"coupling_eV_per_u½Å": 0.0066, "coupling_taken_at": "Co_Hf(+1)", "Sommerfeld_factor_at_300_K": 9.2}}, "hole_capture": {"reaction": "Co_Hf(0) + h⁺ → Co_Hf(+1)", "centre": "neutral", "energy_released_eV": {"HSE06": 0.95, "DD-r²SCAN": 1.3, "HISS": 1.29, "r²SCAN": 0.55}, "barrier_rests_on_an_extended_curve_in": "HSE06, HISS and r²SCAN", "barrier_on_the_curves_eV": {"HSE06": 0.05, "DD-r²SCAN": 0.0, "HISS": 0.0, "r²SCAN": 0.05}, "emitted_light_eV": {"HISS": 0.11}, "absorbed_light_that_frees_the_carrier_eV": {"HSE06": 2.24, "DD-r²SCAN": 2.36, "HISS": 2.66, "r²SCAN": 1.64}, "direct_multiphonon_cross_section_at_300_K_cm²": {"HSE06": 9.3e-16, "DD-r²SCAN": 9.8e-15, "HISS": 5.3e-15, "r²SCAN": 1.1e-15}, "its_range_among_the_hybrids_in_decades": 1.0, "in_HSE06": {"coupling_eV_per_u½Å": 0.014, "coupling_taken_at": "Co_Hf(+1)", "Sommerfeld_factor_at_300_K": 1.0, "coefficient_at_300_K_cm³_per_s": 6.8e-09, "cross_section_cm²": {"150 K": 7.8e-16, "450 K": 9.9e-16}, "its_activation_energy_near_300_K_eV": 0.01}}, "agreement_between_methods": {"the_level_lies": {"in the gap's lower half": "HSE06, DD-r²SCAN, HISS and r²SCAN"}, "the_lower_barrier_on_the_curves_is": {"the hole's": "HSE06, DD-r²SCAN, HISS and r²SCAN"}, "the_electron's_capture_is": {"inverted": "HSE06, DD-r²SCAN, HISS and r²SCAN"}, "the_hole's_capture_is": {"not inverted": "HSE06 and r²SCAN", "inverted": "DD-r²SCAN and HISS"}, "range_of_λ_among_the_hybrids_as_percent_of_its_mean": 8}, "atoms_in_HSE06": {"orbital_that_takes_the_carrier": "By Löwdin's projections at x = 0.5 and one k-point, which can make like atoms differ, it has 34% on Co1 (mostly d), 24% on O1 (mostly p), 13% on O6 (mostly p), 6% on O2 (mostly p) and 5% on O5 (mostly p), and 1% on the half of the atoms that is furthest from the defect.", "bonds_and_near_distances_that_change_most_Å_from_+1_to_0": ["O6–Co1 1.950 → 2.424", "O6–Hf1 2.355 → 2.162", "Zr1–O4 2.533 → 2.340", "O3–Co1 1.889 → 1.699", "O1–Co1 1.843 → 2.003", "Hf2–O3 2.556 → 2.420"], "columns": "atom | place at x = 0, in Å from the defect's middle | move to x = 1, in Å | moments at x = 0 and 1, in μB | Bader charges likewise", "nearest_atoms": ["Co1 | 0.00 0.00 0.00 | -0.13 -0.21 -0.02 | 1.12 2.48 | 1.75 1.78", "O1 | 0.24 -1.03 1.51 | 0.01 -0.06 0.23 | 0.00 0.14 | -1.18 -1.28", "O2 | 1.00 1.22 1.00 | -0.07 -0.06 -0.06 | -0.06 0.00 | -1.21 -1.28", "O3 | -1.00 -1.34 -0.88 | -0.05 -0.08 0.10 | 0.82 0.35 | -0.72 -1.00", "O4 | -1.45 0.93 0.84 | -0.14 -0.08 0.05 | -0.02 -0.02 | -1.22 -1.27", "O5 | 1.40 -1.02 -0.85 | 0.03 0.05 0.02 | 0.03 -0.06 | -1.20 -1.21", "O6 | 0.63 1.19 -1.41 | 0.19 0.20 -0.17 | 0.01 0.05 | -1.25 -1.35", "Hf1 | 2.35 2.31 -0.25 | -0.03 -0.04 -0.04 | 0.00 0.00 | 2.78 2.78", "Zr1 | -3.25 -0.10 2.30 | 0.01 0.03 -0.03 | 0.00 0.00 | 2.74 2.74", "Hf2 | -3.00 -2.77 -0.17 | 0.01 0.03 0.01 | 0.00 0.01 | 2.77 2.77", "O7 | 1.41 -1.10 4.05 | 0.05 0.05 0.09 | 0.00 0.01 | -1.38 -1.38"]}, "curves_in_HSE06": {"columns": "x | Q in u½Å | the cell's energy in eV above its own minimum, of Co_Hf(+1) | of Co_Hf(0). Brackets mark a point that the curve leaves out, as one charge's electrons are changing their state there or before it, and a dash one that wasn't obtained.", "points": ["-0.97 | -3.36 | 2.650 | (5.341)", "-0.76 | -2.63 | 1.443 | 3.797", "-0.54 | -1.85 | 0.637 | 2.594", "-0.32 | -1.11 | 0.204 | 1.773", "0.00 | 0.00 | 0.000 | 0.997", "0.25 | 0.87 | 0.092 | 0.660", "0.50 | 1.73 | 0.319 | 0.344", "0.75 | 2.60 | (0.619) | 0.087", "1.00 | 3.46 | (0.909) | 0.000", "1.32 | 4.57 | (1.164) | 0.148", "1.64 | 5.67 | – | 0.619", "1.94 | 6.73 | – | 1.424", "2.25 | 7.77 | – | 2.628"]}, "host_crystal": {"primitive_cell_Å": ["0.0000 5.0511 0.0000", "-0.0077 0.0000 5.0781", "5.2654 0.0000 -0.0080"], "supercell_matrix": [[-2, 1, -1], [1, -2, -1], [-1, -2, 1]], "nearest_image_Å": 12.5, "means_over_directions_in_r²SCAN": {"optical_permittivity": 4.88, "static_permittivity": 23.6, "mean_longitudinal_optical_phonon_meV": 83}, "masses_of_one_band_and_valley_in_HSE06": {"electron": {"density_of_states": 1.8, "harmonic_mean": 1.8}, "hole": {"density_of_states": 2.5, "harmonic_mean": 1.7}}}, "notes_on_the_results": {"notes_with_values_in_HSE06_unless_they_name_another_method": ["The search for starts, in HSE06 or r²SCAN, met a state well under its own lowest Co_Hf(+1), at this charge or another, in which the host had rearranged further or another defect had formed. That state wasn't taken as a start.", "This Co_Hf(0) lies 0.24 eV above the lowest that was found at that charge, which has a net spin of 5 μB against this one's 3. The level between the two charges' lowest states is at 0.71 eV from the valence band's edge.", "The search for starts, in HSE06 or r²SCAN, met a state well under its own lowest Co_Hf(0), at this charge or another, in which the host had rearranged further or another defect had formed. That state wasn't taken as a start.", "At its own structure Co_Hf(0) has a lower electronic state than the one whose values are given: by 0.04 eV in HISS (net spin 5 μB).", "At the other charge's structure Co_Hf(0) has a lower electronic state than the one whose values are given: by 0.56 eV in HISS (net spin 1 μB) and 0.29 eV in r²SCAN (net spin 1 μB).", "One carrier changes the net spin by only 1 μB, so no single capture joins the two charges' lowest states.", "In HSE06 the carrier changes its orbital on the defect between the minima. The curves keep to one orbital, so barriers beyond that change are less sure.", "In HSE06 and DD-r²SCAN a second electron changes its orbital between the two states, so a real capture probably passes through an excited state.", "In DD-r²SCAN the curves leave out one or more points at or between the minima, from where the energy or slope breaks from their trend, so barriers beyond that are less sure."]}, "run_times": ["HSE06 relaxation and search for lower electronic states in our DFT code, 4 runs (144 atoms): 64 to 108 s each on one H100.", "HSE06 in our DFT code: both charges' relaxations, the points of both curves, and the searches for lower electronic states (144 atoms): 413 s on one H100.", "HSE06 relaxation of the perfect supercell, and band edges in the primitive cell, in our DFT code (144 atoms): 24 s on one H200.", "HSE06 electron–phonon couplings with the band edges in our DFT code (144 atoms): 226 s on one H100.", "DD-r²SCAN in our DFT code: both charges' relaxations, the points of both curves, and the searches for lower electronic states (144 atoms): 630 s on one H100.", "DD-r²SCAN relaxation of the perfect supercell, and band edges in the primitive cell, in our DFT code (144 atoms): 24 s on one H200.", "HISS in our DFT code: both charges' relaxations, the points of both curves, and the searches for lower electronic states (144 atoms): 662 s on one H100.", "HISS relaxation of the perfect supercell, and band edges in the primitive cell, in our DFT code (144 atoms): 34 s on one H200.", "r²SCAN in our DFT code: both charges' relaxations, the points of both curves, and the searches for lower electronic states (144 atoms): 3,691 s on 32 vCPUs (Intel Xeon).", "r²SCAN relaxation of the perfect supercell, and band edges in the primitive cell, in our DFT code (144 atoms): 17 s on 32 vCPUs (AMD EPYC)."]}